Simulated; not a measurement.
{"formula": "MnBr2", "space_group": "P-3m1", "property": "relaxed structure and ground state", "method": {"name": "r²SCAN+rVV10", "program": "dft", "in_general": "The crystal is relaxed with density functional theory in a plane-wave PAW code, using r²SCAN+rVV10, with spin. That is r²SCAN, a meta-GGA functional, with the nonlocal rVV10 term for dispersion forces. DFT starts from a learned potential's guess (PET-MAD or PET-OMat) where that lies near the starting structure, and from the starting structure too where the guess goes far. A few collinear magnetic orders are tried wherever a moment survives, and the relaxation keeps the starting symmetry unless such an order lowers it. All this is at 0 K, for perfectly ordered crystals, without zero-point energy, spin–orbit coupling or a Hubbard U."}, "caution": "Some of these results are doubtful; see the notes after them.", "structure": {"cell": {"a": 3.831, "c": 6.246}, "sites": [["Mn", "1a", 0, 0, 0], ["Br", "2d", "1/3", "2/3", 0.2424]], "relaxed_in": "r²SCAN+rVV10", "starting_structure": "a calculated one from the Materials Project", "before_relaxation": {"space_group": "P-3m1", "cell": {"a": 3.871, "c": 6.483}, "sites": [["Mn", "1a", 0, 0, 0], ["Br", "2d", "1/3", "2/3", 0.2321]]}}, "values": {"volume_Å3_per_atom": 26.47, "density_g_per_cm3": 4.49, "formation_energy_eV_per_atom": -1.22, "cohesive_energy_eV_per_atom": 3.36, "band_gap_eV": 3.04, "least_direct_gap_eV": 3.08, "magnetic_order": "antiferromagnetic", "net_spin_moment_μB_per_formula_unit": 0.0, "largest_atomic_spin_moment_μB": 4.49}, "notes_on_the_results": {"notes": ["Relaxed MnBr₂: space group P-3m1, 3 atoms in the primitive cell, 26.47 Å³ per atom, 4.49 g/cm³", "Neighbours: Mn has 6 Br at 2.68 Å [MnBr₆ octahedron]. Br has 3 Mn at 2.68 Å. The shortest Mn–Mn distance is 3.83 Å.", "The strongest bonds, judged by their lengths, form layers, and the shortest contact between those is Br–Br at 3.90 Å.", "DFT ends in this structure both from the starting structure and from a learned potential's guess.", "Formation energy: −1.220 eV per atom, from antiferromagnetic δ-Mn (space group Im-3m, lower in r²SCAN+rVV10 than its usual form) and solid Br₂ (space group Cmce).", "Magnetism: antiferromagnetic, with no net moment. Spins are opposed in 2/3 of the Mn–Mn pairs at 3.83 Å. The moments within atomic spheres, whose radii are about 0.4 of each atom's shortest bond and so grow with it, are Mn ±4.49 μB.", "This is the lowest state found from six collinear starts. On the structure relaxed from parallel spins, rougher runs with fewer k-points give the states these energies in meV per Mn, by the share of Mn–Mn pairs that are opposed: this order (2/3 at 3.84 Å, all at 6.24 Å and 1/3 at 6.65 Å), −4.3; 2/3 at 3.84 Å, none at 6.24 Å and 1/3 at 6.65 Å, −4.1; 2/3 at 3.84 Å, none at 6.24 Å and 2/3 at 6.65 Å, −3.2; 2/3 at 3.84 Å, all at 6.24 Å and 2/3 at 6.65 Å, −2.8; parallel, 0. With each relaxed and with the full k-points, this state lies 4.6 meV per Mn below parallel spins. In the rougher runs, another order has nearly this one's energy, and a gap in r²SCAN+rVV10 that is about 0.4 eV narrower. The list leaves out further states, from −1.9 up.", "This order shifts atoms by up to 0.01 Å, which is averaged out in the structure above.", "Band gap (r²SCAN+rVV10): 3.04 eV, indirect. The least direct gap is 3.08 eV. That is in the zone of the magnetic cell, which is 4 times as large as the crystal's primitive cell and folds its bands."]}, "run_times": {"this_calculation": ["r²SCAN+rVV10 single point, 8 runs (spin-polarised): from 4 s (3 atoms, 144 k-points) to 6 s (6 atoms, 72 k-points, light settings) on 4 vCPUs, summing to 37 s.", "r²SCAN+rVV10 single point, 2 runs (12 atoms, 48 k-points, spin-polarised, light settings): 5 to 10 s each on 16 vCPUs (Intel Xeon).", "r²SCAN+rVV10 relaxation, 3 runs (3 atoms, spin-polarised): from 5 s (144 k-points, 2 steps) to 9 s (144 k-points, 7 steps) on 4 vCPUs (AMD EPYC), summing to 20 s.", "r²SCAN+rVV10 relaxation, 3 runs (spin-polarised): from 6 s (3 atoms, 576 k-points, 4 steps) to 13 s (12 atoms, 144 k-points, 4 steps) on 16 vCPUs, summing to 30 s.", "r²SCAN+rVV10 single point with band energies, 3 runs (12 atoms, 144 k-points, spin-polarised): from 10 s (bands at 33 k-points) to 34 s (bands at 76 k-points) on 16 vCPUs, summing to 56 s.", "Together these used 31 vCPU-minutes."]}}